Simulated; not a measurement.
{"material": "amorphous In₂O₃", "defect": "Cl in place of O", "method": "These results are calculated by density functional theory, in the hybrid HSE06 unless a key names another functional. The film is modelled by 6 periodic cells, with no surface, which were chosen from 8 for a low energy and a wide gap. First the learned potential PET-MAD-S 1.6 quenched them from the melt at about 60 K/ps, with springs to keep hot anions from pairing. r²SCAN then aged each by keeping whichever of over 100 local disturbances lowered it, and r²SCAN+rVV10 relaxed it to zero stress. Plain r²SCAN then relaxed its atoms once more. Each site is a random O atom of a cell. The film only relaxes about the defect, and isn't melted or annealed with it, so an impurity that was there during growth may be bonded otherwise. Our plane-wave PAW DFT code relaxed each charge at fixed volume and spin, first in r²SCAN (500 eV) from distorted starts and from the neighbouring charges' structures, and then in HSE06 (450 eV) from the best of those, at the k-point (¼, ¼, ¼), with Γ too for the band edges. Spin–orbit coupling and zero-point motion are left out. Charged cells have Kumagai and Oba's correction, and vertical levels that of Gake et al., both in our own code, with the film's dielectric constants from perturbation theory in r²SCAN, at Γ in one to three of its cells.", "known_error": "In our tests, mostly on vacancies, H and main-group guests in oxides and nitrides, a site's thermodynamic level in HSE06 moved by 0.05 eV in VASP at the same structures (root mean square), by 0.2 in a cell four times as large, and by 0.2 with 60% more starts, which moved a mean of six sites by 0.1. Most hardly moved, and a few by 1 eV or more. Those starts moved HSE06's vertical levels by 0.4 eV, and formation energies in both HSE06 and r²SCAN by 0.2, apart from two sites in Si₃N₄. Where we compared them, HSE06's gaps of such cells lay from about 1.5 eV under measured ones (SiO₂ and AlN) to about 1 over (Nb₂O₅), so whether a level near an edge is in a real film's gap isn't settled.", "check_against_measurements": "In HSE06, eleven vertical levels in amorphous oxides were 0.9 eV from measured absorption, photoemission and detrapping energies (root mean square), which misses our bar of 0.6, though an absorption also has the attraction that these leave out. The error in a change was 1.2 eV, against 2.1 for predicting none. HSE06's thermodynamic levels in two silicate glasses failed against redox potentials in melts: under 80% of pairs were in order, and changes were worse than predicting none. A melt compensates each charge and these cells don't, and the errors follow the defect's charge, by about 1 eV for each unit.", "definitions": "A level is the Fermi level at which two relaxed charges are equal in energy, whatever barrier lies between them. A vertical level keeps the atoms of its first charge, and has no attraction between electron and hole. Each method's edges are its own highest filled and lowest empty levels of the same cell with nothing added. They can be tail states, and they and the film's own traps can lie on the miscoordinated atoms that a fast quench leaves. U is the level at which a charge gains an electron less that at which it loses one. It is given only at sites where every carrier is on or beside the defect, so its mean needn't be the difference of the mean levels. A carrier counts as spread if under about half of it lies in a sphere of 15 atoms' volume. So small a cell can't hold a shallow, hydrogen-like state. A state with no unpaired electron is spin-restricted. Each method has its own state of each charge, which is the lowest that it found, except that one with a spread carrier has to be 0.7 eV lower to count, and one with a carrier trapped elsewhere 0.5 eV. Charges that weren't tried can be lower, as the film itself can trap further carriers. A bond is any contact within 0.45 Å of the covalent radii's sum that no third atom bridges at over 80°. Formation energies have the Fermi level at the method's own valence edge, and exchange atoms with Cl₂ molecules and O₂ molecules. They leave out what the glass itself gained, where undoing the defect shows a gain.", "charges_tried": ["+1", "0", "−1"], "sites": 6, "levels": [{"charges": "+1/0", "above_valence_edge_in_hse06_ev": null, "below_conduction_edge_in_hse06_ev": null, "above_valence_edge_by_site_in_hse06_ev": [null, null, null, null, null, null], "notes_on_hse06": ["At all 6 sites there is no value, as a carrier is spread over the cell at charge 0."]}, {"charges": "0/−1", "above_valence_edge_in_hse06_ev": null, "below_conduction_edge_in_hse06_ev": null, "above_valence_edge_by_site_in_hse06_ev": [null, null, null, null, null, null], "notes_on_hse06": ["At all 6 sites there is no value, as a carrier is spread over the cell at charge 0 and −1."]}], "states_in_hse06": [{"charge": "+1", "sites_where_it_is_the_lowest_of_the_charges_tried_somewhere_in_the_gap": 6, "sites_by_unpaired_electrons": {"0": 6}, "bonds_of_the_added_Cl": {"In": {"mean_number": 3.3, "mean_length_angstrom": 2.56}}, "formation_energy_in_hse06_ev": {"mean": -0.41, "standard_deviation": 0.53, "sites": 6}, "formation_energy_in_r2scan_ev": {"mean": 0.43, "standard_deviation": 0.54, "sites": 6}}, {"charge": "0", "sites_by_where_its_carriers_lie": {"some spread over the cell": 6}, "sites_where_it_is_the_lowest_of_the_charges_tried_somewhere_in_the_gap": 0}, {"charge": "−1", "sites_by_where_its_carriers_lie": {"some spread over the cell": 6}, "sites_where_it_is_the_lowest_of_the_charges_tried_somewhere_in_the_gap": 0}], "film": {"cells": 6, "atoms_in_a_cell": {"In": 42, "O": 63}, "atoms_of_all_its_cells_by_number_of_bonds_in_r2scan": {"In": {"4": 3, "5": 90, "6": 153, "7": 6}, "O": {"3": 90, "4": 288}}, "density_in_r2scan_rvv10_g_per_cm3": 7.04, "static_dielectric_constant_in_r2scan": 15.31, "electronic_dielectric_constant_in_r2scan": 4.63, "gap_in_hse06_ev": 2.12, "gap_in_r2scan_ev": 1.12, "cells_found_to_trap_one_hole_stably_with_nothing_added_in_hse06": "6 of 6", "level_of_that_hole_above_valence_edge_in_hse06_ev": {"mean": 0.68, "standard_deviation": 0.09, "sites": 6}, "cells_found_to_trap_one_electron_stably_with_nothing_added_in_hse06": "0 of 6"}, "run_times": ["a batch of r²SCAN relaxations in our DFT code, 70 runs (105 atoms): 16 to 777 s each on 16 vCPUs (AMD EPYC).", "a batch of r²SCAN single points in our DFT code, 6 runs (105 atoms): 11 to 14 s each on 16 vCPUs (AMD EPYC).", "a batch of HSE06 relaxations in our DFT code, 33 runs (2 to 105 atoms): 10 to 1,303 s each on 16 vCPUs (AMD EPYC).", "a batch of HSE06 single points in our DFT code, 6 runs (105 atoms): 35 to 50 s each on 16 vCPUs (AMD EPYC)."]}